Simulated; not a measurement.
{"formula": "Eu3Zr(PO4)4", "space_group": "Cm", "property": "a calculation that gave no result", "of": {"calculation": "a sum over the Fermi surface"}, "method": {"name": "a sum over the Fermi surface, for the crystal as relaxed in r²SCAN", "program": "dft"}, "notes": ["The remaining notes are on the crystal's structure and ground state.", "r²SCAN can make the volume of a compound of divalent Eu 5% too small. It also binds trivalent Eu too weakly, by about 0.6 eV for each Eu atom beyond its usual error, in our test against measurement.", "r²SCAN can choose the wrong magnetic order in a metal."], "caution": "The crystal's structure or ground state is in some doubt; see the notes after the results.", "structure": {"cell": {"a": 9.254, "b": 6.984, "c": 9.261, "beta": 97.87}, "sites": [["Eu", "2a", 0, 0, 0], ["Eu", "2a", 0.12, 0, 0.6247], ["Eu", "2a", 0.4949, 0, 0.5021], ["Zr", "2a", 0.6232, 0, 0.1229], ["P", "2a", 0.2526, 0, 0.2431], ["P", "2a", 0.3806, 0, 0.8824], ["P", "2a", 0.7417, 0, 0.7584], ["P", "2a", 0.8629, 0, 0.3668], ["O", "2a", 0.2191, 0, 0.896], ["O", "2a", 0.2402, 0, 0.4059], ["O", "2a", 0.3879, 0, 0.7194], ["O", "2a", 0.418, 0, 0.2286], ["O", "2a", 0.6936, 0, 0.3632], ["O", "2a", 0.7323, 0, 0.9266], ["O", "2a", 0.8632, 0, 0.1986], ["O", "2a", 0.906, 0, 0.7488], ["O", "4b", 0.1664, 0.3254, 0.6817], ["O", "4b", 0.1738, 0.1791, 0.1683], ["O", "4b", 0.4382, 0.3266, 0.443], ["O", "4b", 0.4673, 0.1666, 0.9667]], "relaxed_in": "r²SCAN", "starting_structure": "a guess, made by putting other elements into another crystal's structure, and relaxing or resizing it with learned potentials"}, "ground_state": {"method": "r²SCAN", "program": "dft", "energy_above_hull_meV_per_atom": 0, "magnetic_order": "ferromagnetic", "kind_of_order_is_decided_in_this_method": false}, "notes_on_the_results": {"notes": ["It was stopped before it finished.", "The remaining notes are on the crystal's structure and ground state.", "Its Eu has a moment of about 6 μB, which marks it as trivalent, or nearly so. The real trivalent ion has no moment in its ground state, since its orbital moment, which is left out here, cancels its spin. r²SCAN also puts its one empty majority-spin 4f level at or just above the Fermi level, which closes any real gap or makes it far too narrow.", "The magnetic order is undecided, since the states that were compared may fill their orbitals differently.", "The ground state's Fermi level lies less than 0.1 eV above a gap of about 0.5 eV, with 1 electron between them for every 24 atoms, and less than 0.1 eV below a gap of about 2.1 eV, with 2 holes between them for every 24 atoms. r²SCAN puts europium's filled 4f states too high, which often closes a gap, and then makes its magnetic order unreliable. In that functional the crystal's electrons nearly fill whole bands, so the real one may well be a semiconductor."]}, "run_times": {"this_calculation": ["r²SCAN single point with band energies, 112 runs (24 atoms, 288 k-points, spin-polarised): from 24 min (bands at 518 k-points) to 69 min (bands at 479 k-points) on 16 vCPUs, summing to 71 h.", "r²SCAN single point with band energies, with its SCF unconverged, 4 runs (24 atoms, 288 k-points, spin-polarised): from 11 min (bands at 78 k-points) to 34 min (bands at 515 k-points) on 16 vCPUs (AMD EPYC), summing to 69 min.", "BoltzTraP2, band interpolation and Boltzmann transport, 4 runs (24 atoms, 3 bands): from 2 s (78 irreducible k-points) to 9 s (1,436 irreducible k-points) on 4 vCPUs (AMD EPYC), summing to 15 s.", "BoltzTraP2, band interpolation and Boltzmann transport (24 atoms, 3 bands, 4,122 irreducible k-points): 36 s on 32 vCPUs (Intel Xeon).", "Together these used 1153 vCPU-hours."]}}